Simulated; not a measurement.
{"formula": "Sc3Au4", "space_group": "I4/mmm", "property": "plasma frequency and Fermi velocity", "method": {"name": "r²SCAN", "program": "The DFT code and BoltzTraP2 26.3.1", "known_error": "In our tests on 28 metals, its plasma frequencies missed the measured ones by 13% in the median and were mostly too high, most of all in the magnets Fe and FeSn, at 1.7 and 2.6 times the measured."}, "notes": ["BoltzTraP2 interpolated the bands from 525 irreducible k-points. The sums over the Fermi surface are at 300 K, without spin–orbit coupling. The plasma frequency is Drude's, unscreened. All electrons are taken to have one mean free path λ, which isn't calculated. Correlations that make electrons heavier are left out.", "These are the figures of the magnetic order that is given, and can change much with that order.", "The remaining notes are on the crystal's structure and ground state.", "r²SCAN can give a metal moments that are too large, or that the real one lacks, and can choose the wrong order."], "caution": "The crystal's structure or ground state is in some doubt; see the notes after the results.", "structure": {"cell": {"a": 3.57, "c": 21.14}, "sites": [["Sc", "2a", 0, 0, 0], ["Sc", "4e", 0, 0, 0.2978], ["Au", "4e", 0, 0, 0.1437], ["Au", "4e", 0, 0, 0.4332]], "relaxed_in": "r²SCAN", "starting_structure": "a calculated one from the Alexandria database"}, "values": {"plasma_frequency_eV": 3.66, "rms_fermi_velocity_1e5_m_per_s": 4.91, "resistivity_times_mean_free_path_1e-16_ohm_m2": 19.2, "lowest_plasma_frequency_eV": 2.84, "highest_plasma_frequency_eV": 4.0, "resistivity_times_mean_free_path_along_best_axis_1e-16_ohm_m2": 16.0, "resistivity_times_mean_free_path_along_worst_axis_1e-16_ohm_m2": 31.8}, "ground_state": {"method": "r²SCAN", "program": "dft", "energy_above_hull_meV_per_atom": 82, "magnetic_order": "antiferromagnetic", "kind_of_order_is_decided_in_this_method": false}, "notes_on_the_results": {"notes": ["The plasma frequency is 4.00 eV in the ab plane and 2.84 along c, with a root mean square of 3.66. On their own k-mesh, these sums have 0.41 states per eV and atom at the Fermi level.", "The resistivity times λ is 16.0 × 10⁻¹⁶ Ω m² in the ab plane and 31.8 along c, with a harmonic mean of 19.2.", "The remaining notes are on the crystal's structure and ground state.", "The magnetic order is undecided, since the lowest states are too close to rank with confidence."]}, "run_times": {"this_property": ["r²SCAN single point with band energies, 8 runs (14 atoms, 392 k-points, spin-polarised): from 27 s (bands at 45 k-points) to 3.4 min (bands at 263 k-points) on 16 vCPUs, summing to 12 min.", "BoltzTraP2, band interpolation and Boltzmann transport, 4 runs (14 atoms, 14 bands): from 5 s (45 irreducible k-points) to 8 s (525 irreducible k-points) on 4 vCPUs, summing to 27 s.", "Together these used 3.2 vCPU-hours."]}}